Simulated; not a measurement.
{"formula": "Ti2FeCoPt2Al2", "space_group": "P-4m2", "property": "magnetic moments under pressure", "method": {"name": "r²SCAN, from cells of slightly less and more volume with the shape and atoms relaxed, at 0 K", "program": "dft", "known_error": "In our tests of r²SCAN on three strongly magnetic metals, the net moment's fall with pressure was within 12% of the measured one in two of them, but three times too small in YFe₂, and in 29 crystals whose d ln m/d ln V was 1 or more, another meta-GGA found no magnetic order in half, and typically differed by a factor of two in the rest."}, "notes": ["The values leave out spin–orbit coupling.", "The remaining notes are on the crystal's structure and ground state.", "r²SCAN can give a metal moments that are too large, or that the real one lacks, and can choose the wrong order."], "structure": {"cell": {"a": 4.286, "c": 6.075}, "sites": [["Ti", "2g", 0, 0.5, 0.2469], ["Fe", "1a", 0, 0, 0], ["Co", "1c", 0.5, 0.5, 0.5], ["Pt", "1b", 0.5, 0.5, 0], ["Pt", "1d", 0, 0, 0.5], ["Al", "2g", 0, 0.5, 0.7499]], "relaxed_in": "r²SCAN", "starting_structure": "a calculated one from the Open Quantum Materials Database"}, "values": {"log_moment_slope_with_log_volume": 1.31, "hydrostatic_bulk_modulus_GPa": 183}, "ground_state": {"method": "r²SCAN", "program": "dft", "energy_above_hull_meV_per_atom": 0, "magnetic_order": "ferrimagnetic"}, "notes_on_the_results": {"notes": ["With 2% less and more volume (steps of 0.02 in ln V), and the shape and atoms relaxed, in the same magnetic order, the pressure changes by +3.83 and −3.49 GPa, which is a bulk modulus of 183 GPa. Each 1% of volume changes a by 0.33% and c by 0.34%.", "The integral of the spin density's size, which is 0.61 μB per atom, changes by −2.60% when squeezed and by +2.65% when stretched, so d ln m/d ln V is 1.31. The net moment changes by +0.038 and −0.037 μB per formula unit."]}, "run_times": {"this_property": ["r²SCAN relaxation in a fixed cell, 5 runs (8 atoms, 768 k-points, spin-polarised): from 12 s (1 step) to 38 s (2 steps) on 16 vCPUs, summing to 2.4 min."]}}